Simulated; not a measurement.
{"property": "core-level binding energies and their shifts (XPS)", "surface": "bare monoclinic ZrO₂(-111)", "species": "Si(OEt)4 (tetraethoxysilane), adsorbed whole. 3 of its O are each bonded to 1 Zr of the surface; its Si is bonded to 1 O of the surface.", "structure_from": "r²SCAN+rVV10 in our DFT code relaxed it, after a search with a learned potential. It's the lowest structure found in which the adsorbate stays whole, and its reactions, which may lead lower, weren't searched for. In that functional it lies at -3.19 eV from the clean slab and the free adsorbate.", "series": ["Core levels after adsorption of the compounds SiX4 on bare monoclinic ZrO₂(-111), changing the ligands", "Core levels after adsorption of Si(OEt)4 on bare oxides, changing the oxide", "Core levels after adsorption of Si(OEt)4 on monoclinic ZrO₂(-111), changing how the surface is ended"], "slab": "The slab was cut from the bulk crystal, with 3 trilayers, of which the lowest is held. Its back is bare and relaxed. Here its cell has 76 O, 36 Zr, Si, 8 C and 20 H in all, on 1.33 nm², which makes 0.75 of the added species per nm².", "definition": "A binding energy is the energy that takes one electron out of that atom's core shell, with the other electrons relaxed and the nuclei held, as in the main line of an X-ray photoelectron spectrum (XPS). It counts from the clean face's vacuum level, with the substrate's own lines held where they are on the clean face, as spectra are aligned in practice. A measured spectrum counts from the sample's Fermi level, and so lies several eV lower, so it's the distances between the lines here, the substrate's included, that compare with one. A shift is this line less the other, so that a positive one is a higher binding energy. Its initial-state part is the change in the depth of the shell's Kohn–Sham level without a hole, and its final-state part is the rest, which is negative where the hole is better screened. Satellites, multiplets and vibrations are left out.", "method": "Plane-wave PAW DFT in VASP 6.6.1, in r²SCAN, HSE06 and PBEsol, all on that one structure, with a cutoff of 450 eV, real-space projectors, Gaussian smearing of 0.05 eV, the Γ point, and the Coulomb kernel cut off across the vacuum. The PAW files are O, Zr_sv, Si_GW, C and H. Each energy is the difference of two self-consistent total energies, with and without the hole (ΔSCF). The hole is spherical and has no spin, and the rest of the core is frozen. The runs have no spin. The electron leaves the slab. Our own classical correction turns the thin slab, with a hole in every cell, into a thick solid with one hole. It treats the hole as a charge in a layered dielectric (after Komsa and Pasquarello, Phys. Rev. Lett. 110, 095505, 2013), whose permittivity is the slab's own answer to a field in r²SCAN. With a hole the bands' fillings are held, with few or no empty bands, so VASP's warnings of too few bands and of their order are expected. The energy is minimised until a step gains under 3 meV, or for at most 16 steps (twice, if those still gain over 30), in PBEsol from the ground state's orbitals, and then in each other functional from the last one's. That aims at the state which grows out of the ground state, though where the hole pulls an empty level down, electrons can drift into it. Charges are Bader's, from critic2, and count the hole's own. They're only a rough guide to a shift, since a hole makes its atom's basin swell, and the border between two atoms of one element moves easily. So a species' gain of Bader electrons overstates what the hole draws from the slab, most of all where its atom is bonded to the surface. A bond here is a distance within about 0.4 Å of the sum of two covalent radii.", "scale": "The calculation gives only differences, so each functional is made to match one measured line of each element, which no shift depends on: Si 2p3/2 at 107.1 eV in SiH4 gas (our estimate from the 107.3 eV that Ozaki et al., 2016 give for Si 2p, which we take for the doublet's centre); O 1s at 539.9 eV in H2O gas (as given by Ozaki et al., 2016); C 1s at 290.84 eV in CH4 gas (as given by Wang and Chong, 2025); Zr 3d5/2 at 178.8 eV from the Fermi level in zirconium (as given by the X-Ray Data Booklet), with HSE06 made to match r²SCAN on ZrCl4 gas instead. ", "known_errors": "Our lab check was on OH, water and small molecules on oxides, half of them on TiO₂. r²SCAN missed 14 measured shifts between two lines of one element in one sample by 0.30 eV on average, or 11% of their mean size (HSE06 by 0.31 eV and PBEsol by 0.29 eV), and by 1.1 at most, and had the right sign in 14 of the 14 of 0.2 eV or more. It missed 4 distances between lines of unlike elements by 0.34 eV on average, or 0.16% (HSE06 by 0.26 eV and PBEsol by 0.53 eV), and by 0.5 at most. That met our own marks. It had no case like this one, with such a species on this sort of substrate, so these values' errors may be larger. A transition metal's own line in a compound is less sure: r²SCAN missed 6 measured shifts of Ti, Cr, Fe and Co between gases by 0.45 eV on average, or 18% (HSE06 by 0.30 eV). The scale of Zr is set in a metallic crystal, and carries over to other materials less well. On such scales r²SCAN's binding energies of gases were off from measurements by -0.1 to +0.1 eV for Sn, -1.2 to -0.3 eV for Ti, -1.1 to -0.3 eV for Cr, +0.3 to +0.4 eV for Fe and +0.2 to +0.9 eV for Co (at most 0.3%), and no other element was tested. A distance between such a line and another element's has that error too, and shifts between like compounds should be surer. On the molecules by which we chose the PAW files, r²SCAN's shifts differed on average from those of all-electron PySCF, whose whole core relaxes, by 0.18 eV for Si (7%; 6 molecules; 0.11 eV in the final-state part alone), 0.03 eV for O (2%; 8 molecules; 0.05 eV in the final-state part alone), 0.05 eV for C (1%; 10 molecules; 0.03 eV in the final-state part alone) and 0.05 eV for Zr (2%; 4 molecules; 0.05 eV in the final-state part alone). In tests on a few insulators and semiconductors, a line moved by 0.03 eV on average and 0.16 at most with the holes twice as far apart, at the same coverage (21 holes, in PBEsol); by 0.03 eV on average and 0.10 at most with a thicker slab (9 holes, in PBEsol); by 0.01 eV on average and 0.08 at most with a finer k-mesh (15 holes, in PBEsol); by 0.03 eV on average and 0.13 at most with a cutoff of 600 eV and exact projectors (9 holes, in r²SCAN). Between our thin slabs of one compound, the distance of the substrate's own lines from each other varies by up to about 0.4 eV (0.7 in SrTiO₃). No shift of a surface species from a free molecule was checked against measurements, and such a one also has the error of the face's vacuum level. The lines are for this coverage, and include the field of the species in the other cells. In three PBEsol tests outside metals, a quarter of the coverage moved a line by 0.14 to 0.37 eV, or 14 to 27% of the species' change to the vacuum level. A line also depends on its structure: bonds 0.02 Å shorter moved one molecule's Hf 4f by 0.22 eV.", "substrate": {"about": "Its own lines are of a hole on one atom near the clean slab's middle, which is only 4 Å under its outermost atoms, moved by their initial-state shifts to the mean of that element's atoms there.", "binding_energy_eV": {"Zr 3d5/2": {"r²SCAN": 186.73, "HSE06": 186.76, "PBEsol": 186.43}, "O 1s": {"r²SCAN": 535.15, "HSE06": 535.18, "PBEsol": 535.34}}, "standard_deviation_of_those_atoms'_levels_in_r²SCAN_eV": {"Zr": 0.09, "O": 0.29}, "electronic_permittivity_in_the_slab's_middle_in_r²SCAN": 4.9, "change_of_the_vacuum_level_from_the_clean_face's_in_r²SCAN_eV": -1.0}, "lines": [{"line": "Si 2p3/2", "atom": "Si1", "which_is": "Si in Si(OEt)4, bonded to 4 O, and to O of the surface", "atoms_like_it_with_itself": 1, "bond_lengths_ang": {"O": [1.68, 1.7, 1.74, 1.74], "surface O": [1.74]}, "height_over_the_clean_face's_outermost_heavy_atom_ang": 1.3, "binding_energy_eV": {"r²SCAN": 108.03, "HSE06": 108.1, "PBEsol": 107.79}, "shifts": [{"from": "free Si(OEt)4's Si bonded to 4 O", "eV": {"r²SCAN": 0.53, "HSE06": 0.56, "PBEsol": 0.44}, "initial-state_part_in_r²SCAN_eV": 1.94, "final-state_part_in_r²SCAN_eV": -1.41}], "in_r²SCAN": {"bader_charge_without_and_with_the_hole_e": [3.21, 3.33], "species'_gain_of_bader_electrons_with_the_hole": 0.28, "correction_for_the_hole's_images_already_included_eV": 2.64}}, {"line": "O 1s", "atom": "O2", "which_is": "O in Si(OEt)4, bonded to C and Si, and to Zr of the surface", "atoms_like_it_with_itself": 3, "bond_lengths_ang": {"C": [1.45], "Si": [1.74], "surface Zr": [2.31]}, "height_over_the_clean_face's_outermost_heavy_atom_ang": 1.2, "binding_energy_eV": {"r²SCAN": 537.57, "HSE06": 537.58, "PBEsol": 537.65}, "shifts": [{"from": "the substrate's own line", "eV": {"r²SCAN": 2.42, "HSE06": 2.4, "PBEsol": 2.31}, "initial-state_part_in_r²SCAN_eV": 1.32, "final-state_part_in_r²SCAN_eV": 1.1}, {"from": "free Si(OEt)4's O bonded to C and Si", "eV": {"r²SCAN": 0.01, "HSE06": 0.04, "PBEsol": -0.02}, "initial-state_part_in_r²SCAN_eV": 1.58, "final-state_part_in_r²SCAN_eV": -1.57}], "in_r²SCAN": {"bader_charge_without_and_with_the_hole_e": [-1.37, -0.8], "species'_gain_of_bader_electrons_with_the_hole": 0.17, "range_of_the_like_atoms'_initial-state_shifts_from_this_one_eV": [-0.05, 0.22], "correction_for_the_hole's_images_already_included_eV": 2.62}}, {"line": "C 1s", "atom": "C3", "which_is": "C in Si(OEt)4, bonded to 2 H, O and C", "atoms_like_it_with_itself": 4, "bond_lengths_ang": {"H": [1.09, 1.09], "O": [1.44], "C": [1.51]}, "height_over_the_clean_face's_outermost_heavy_atom_ang": 2.2, "binding_energy_eV": {"r²SCAN": 291.67, "HSE06": 291.74, "PBEsol": 291.62}, "shifts": [{"from": "free Si(OEt)4's C bonded to 2 H, O and C", "eV": {"r²SCAN": -0.33, "HSE06": -0.3, "PBEsol": -0.37}, "initial-state_part_in_r²SCAN_eV": 0.91, "final-state_part_in_r²SCAN_eV": -1.24}], "in_r²SCAN": {"bader_charge_without_and_with_the_hole_e": [0.43, -0.58], "species'_gain_of_bader_electrons_with_the_hole": 0.15, "range_of_the_like_atoms'_initial-state_shifts_from_this_one_eV": [-0.08, 0.07], "correction_for_the_hole's_images_already_included_eV": 2.72}}, {"line": "O 1s", "atom": "O4", "which_is": "O in Si(OEt)4, bonded to C and Si", "atoms_like_it_with_itself": 1, "bond_lengths_ang": {"C": [1.42], "Si": [1.68]}, "height_over_the_clean_face's_outermost_heavy_atom_ang": 2.9, "binding_energy_eV": {"r²SCAN": 537.15, "HSE06": 537.15, "PBEsol": 537.26}, "shifts": [{"from": "the substrate's own line", "eV": {"r²SCAN": 2.0, "HSE06": 1.97, "PBEsol": 1.92}, "initial-state_part_in_r²SCAN_eV": 0.38, "final-state_part_in_r²SCAN_eV": 1.62}, {"from": "free Si(OEt)4's O bonded to C and Si", "eV": {"r²SCAN": -0.41, "HSE06": -0.39, "PBEsol": -0.4}, "initial-state_part_in_r²SCAN_eV": 0.64, "final-state_part_in_r²SCAN_eV": -1.05}], "in_r²SCAN": {"bader_charge_without_and_with_the_hole_e": [-1.38, -0.79], "species'_gain_of_bader_electrons_with_the_hole": 0.14, "correction_for_the_hole's_images_already_included_eV": 2.86}}, {"line": "C 1s", "atom": "C5", "which_is": "C in Si(OEt)4, bonded to 3 H and C", "atoms_like_it_with_itself": 4, "bond_lengths_ang": {"H": [1.09, 1.09, 1.09], "C": [1.51]}, "height_over_the_clean_face's_outermost_heavy_atom_ang": 2.3, "binding_energy_eV": {"r²SCAN": 290.25, "HSE06": 290.28, "PBEsol": 290.21}, "shifts": [{"from": "free Si(OEt)4's C bonded to 3 H and C", "eV": {"r²SCAN": -0.18, "HSE06": -0.16, "PBEsol": -0.23}, "initial-state_part_in_r²SCAN_eV": 0.92, "final-state_part_in_r²SCAN_eV": -1.1}], "in_r²SCAN": {"bader_charge_without_and_with_the_hole_e": [0.05, -1.08], "species'_gain_of_bader_electrons_with_the_hole": 0.11, "range_of_the_like_atoms'_initial-state_shifts_from_this_one_eV": [0.0, 0.14], "correction_for_the_hole's_images_already_included_eV": 2.73}}, {"line": "Zr 3d5/2", "atom": "Zr6", "which_is": "surface Zr bonded to 6 O, and to O of the species", "atoms_like_it_with_itself": 3, "bond_lengths_ang": {"O": [2.03, 2.12, 2.13, 2.14, 2.18, 2.27], "species O": [2.27]}, "height_over_the_clean_face's_outermost_heavy_atom_ang": -1.3, "binding_energy_eV": {"r²SCAN": 186.9, "HSE06": 186.96, "PBEsol": 186.56}, "shifts": [{"from": "the substrate's own line", "eV": {"r²SCAN": 0.17, "HSE06": 0.2, "PBEsol": 0.14}, "initial-state_part_in_r²SCAN_eV": 0.09, "final-state_part_in_r²SCAN_eV": 0.08}], "in_r²SCAN": {"bader_charge_without_and_with_the_hole_e": [2.66, 2.71], "range_of_the_like_atoms'_initial-state_shifts_from_this_one_eV": [-0.33, 0.05], "correction_for_the_hole's_images_already_included_eV": 2.32}}, {"line": "O 1s", "atom": "O7", "which_is": "surface O bonded to 3 Zr, and to Si of the species", "atoms_like_it_with_itself": 1, "bond_lengths_ang": {"Zr": [2.27, 2.3, 2.33], "species Si": [1.74]}, "height_over_the_clean_face's_outermost_heavy_atom_ang": -0.4, "binding_energy_eV": {"r²SCAN": 535.91, "HSE06": 535.95, "PBEsol": 536.07}, "shifts": [{"from": "the substrate's own line", "eV": {"r²SCAN": 0.76, "HSE06": 0.77, "PBEsol": 0.73}, "initial-state_part_in_r²SCAN_eV": 0.19, "final-state_part_in_r²SCAN_eV": 0.57}], "in_r²SCAN": {"bader_charge_without_and_with_the_hole_e": [-1.47, -0.89], "correction_for_the_hole's_images_already_included_eV": 2.43}}], "agreement_of_the_functionals": {"shifts_whose_sign_they_agree_on": 8, "shifts_whose_sign_they_disagree_on": 0, "other_shifts_within_0.1_eV_of_zero_in_one_or_more": 1, "their_mean_span": "0.07 eV, or 9% of the shifts' mean size"}, "clean_face's_top_atoms'_binding_energies_in_r²SCAN_eV": ["O bonded to 2 Zr, 0.0 Å deep: 534.21", "Zr bonded to 6 O, 1.4 Å deep: 186.75", "O bonded to 3 Zr, 0.4 Å deep: 534.88", "Zr bonded to 7 O, 1.4 Å deep: 186.50", "O bonded to 4 Zr, 2.1 Å deep: 535.05", "O bonded to 3 Zr, 0.9 Å deep: 534.73", "O bonded to 3 Zr, 2.5 Å deep: 534.99"], "structure": {"about": "In Å, with z along the outward normal. The atoms with lines are numbered, and the rest of the species and the slab's nearest atoms follow.", "cell_ang": [[11.97, 0.0, 0.0], [-4.981, 11.115, 0.0], [0.0, 0.0, 25.0]], "atoms": ["Si1 0.00 0.00 0.00", "O2 0.64 -1.62 -0.09", "C3 0.44 2.68 0.93", "O4 -0.17 -0.02 1.67", "C5 -3.09 1.50 1.03", "Zr6 -1.73 0.42 -2.61", "O7 0.32 0.01 -1.71", "C 1.76 3.37 1.21", "O 0.59 1.63 -0.05", "H 2.16 3.83 0.30", "H 2.51 2.66 1.57", "H 1.62 4.15 1.96", "H -0.29 3.39 0.53", "H 0.02 2.24 1.84", "C -2.76 0.10 0.58", "O -1.66 0.09 -0.37", "H -4.00 1.49 1.63", "H -2.28 1.91 1.63", "H -3.24 2.17 0.18", "H -2.48 -0.54 1.42", "H -3.60 -0.37 0.06", "C 1.97 -3.19 1.20", "C 0.58 -2.65 0.92", "H 2.37 -3.70 0.32", "H 2.66 -2.39 1.48", "H 1.93 -3.92 2.01", "H -0.08 -3.43 0.54", "H 0.12 -2.23 1.82", "C 0.37 0.44 3.95", "C 0.91 0.06 2.59", "H -0.36 -0.30 4.29", "H 1.18 0.49 4.68", "H -0.12 1.41 3.92", "H 1.65 0.79 2.25", "H 1.43 -0.90 2.66", "O -3.67 -0.14 -2.40", "O -0.46 1.97 -3.33", "O -2.85 2.22 -2.41", "O -1.19 -1.58 -3.13", "O -2.06 0.32 -4.76", "Zr 1.47 2.00 -2.10", "Zr 0.84 -2.14 -2.33", "O -0.40 -3.72 -1.73", "O 0.29 3.90 -1.75", "O 2.06 -3.87 -2.20", "O 2.73 3.63 -2.22", "O -3.37 -2.64 -1.27", "O 3.05 1.08 -1.27", "O -2.68 4.69 -1.26", "Zr -4.92 -1.81 -2.20", "O 2.86 -1.51 -2.36", "O 2.33 1.08 -3.73", "O -6.05 0.09 -1.70", "Zr -4.88 1.64 -2.46", "Zr 1.48 5.41 -2.46", "O -5.46 3.72 -1.79", "Zr -0.89 -1.52 -5.27", "Zr -0.74 1.93 -5.54", "Zr 3.98 -3.29 -2.72"]}, "run_times": ["the ground state of a slab in VASP, in PBEsol and then r²SCAN and then HSE06, with its answer to a field (141 atoms): 3,585 s on 16 vCPUs (Intel Xeon).", "a core hole of a slab in VASP, in PBEsol and then r²SCAN and then HSE06, 7 runs (141 atoms): 1,763 to 2,582 s each on 16 vCPUs (AMD EPYC, Intel Xeon)."]}